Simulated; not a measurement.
{"title": "The residual resistivity of amorphous Mo80N20", "composition, at.%": {"Mo": 80.0, "N": 20.0}, "series": ["The residual resistivity of amorphous Mo–N"], "method": "The Kubo–Greenwood formula, summed by our own script on the levels and velocities of plane-wave PAW DFT in VASP 6.6.1, in r²SCAN, PBEsol and LDA, all on structures that PBEsol relaxed at 520 eV on 2×2×2 k-points. Each method has one self-consistent run on each cell, on 8 other inequivalent k-points, at 400 eV, with a Gaussian smearing of 0.1 eV and the PBE PAW datasets N and Mo. The runs have no spin, and no moments were tried. A periodic cell conducts perfectly by itself, so each one's conductivity, as a mean over directions, was summed with an added scattering rate η of 0.1 to 0.5 eV (a Lorentzian's half width), and fitted to 1/(ρ + aη) + cη. The result is the cells' mean ρ, and the extrapolation is our own. The atoms are at rest, so it leaves out phonons, as well as grain boundaries, surfaces, spin–orbit coupling and localisation beyond the cell.", "structures found by": "Three glasses of 140 atoms in a cube were quenched on the learned potential PET-MAD-XS, which has no spin, with every mass set to 40 u. Each random packing was held at 4200 K for 4 ps, cooled to 1260 K at a fixed volume, in 20 ps, and then further at zero pressure. The learned potential PET-MAD relaxed its atoms, and PBEsol then relaxed those and its volume. That is a far faster quench than any real one, and a deposited film may be less dense, differently ordered, partly crystalline or of several phases.", "our tests": "We haven't tested the size of the glass's cell, or the speed of its quench.", "lab check": "This method missed its lab check on glasses. r²SCAN (or PBEsol, for one with moments) was off by a factor of 1.5 on average, where our limit for passing is 1.35, against the measured resistivities of 14 amorphous alloys of transition metals with Si, Al or N. It was too low for 12 of them, and sevenfold too low for the richest in Si. It also put two of Ti with Si in the wrong order, among three pairs that differ only in composition. All were of two elements, only one had N, and none had Cu, Ru, Rh, Ir, B, C, O or two transition metals.", "results": {"r²SCAN": {"the residual resistivity, in µΩ·cm": 126, "the same from each cell alone, µΩ·cm": [122, 126, 129], "the same from η of 0.2 to 0.6 eV, µΩ·cm": 126, "states at the Fermi level, per eV and atom": 0.65}, "PBEsol": {"the residual resistivity, in µΩ·cm": 120, "the same from each cell alone, µΩ·cm": [117, 121, 123], "the same from η of 0.2 to 0.6 eV, µΩ·cm": 121, "states at the Fermi level, per eV and atom": 0.71}, "LDA": {"the residual resistivity, in µΩ·cm": 119, "the same from each cell alone, µΩ·cm": [116, 120, 121], "the same from η of 0.2 to 0.6 eV, µΩ·cm": 119, "states at the Fermi level, per eV and atom": 0.71}}, "the methods' range, as % of their mean": 6, "each element's rough share of the states at the Fermi level within the atoms' spheres, in r²SCAN, %": {"Mo": 97, "N": 3}, "the relaxed cells, in PBEsol": {"density, g/cm³": 9.68, "shortest and typical distance from an atom of the first element to the nearest of the second, Å": {"N–N": [2.54, 3.09], "N–Mo": [1.93, 2.03], "Mo–Mo": [2.38, 2.58]}}, "the first cell": {"vectors, Å": [[12.41, 0.0, 0.0], [0.0, 12.41, 0.0], [0.0, 0.0, 12.41]], "atoms, Å": [["N", 11.51, 10.22, 1.67], ["N", 10.32, 5.68, 4.94], ["N", 11.88, 7.82, 7.84], ["N", 11.47, 6.47, 1.39], ["N", 12.31, 0.22, 12.32], ["N", 2.64, 6.0, 6.7], ["N", 6.83, 1.8, 4.49], ["N", 9.63, 6.29, 10.37], ["N", 7.35, 3.89, 6.04], ["N", 4.92, 8.4, 2.22], ["N", 9.27, 9.64, 5.16], ["N", 3.38, 11.66, 6.57], ["N", 7.55, 7.64, 9.1], ["N", 2.83, 1.84, 11.46], ["N", 7.32, 12.21, 0.01], ["N", 12.2, 3.89, 11.45], ["N", 1.58, 4.65, 1.4], ["N", 6.45, 7.18, 11.63], ["N", 3.07, 2.45, 2.82], ["N", 1.54, 7.37, 1.31], ["N", 2.91, 8.65, 8.76], ["N", 10.14, 0.71, 5.24], ["N", 8.77, 8.98, 1.38], ["N", 5.49, 4.76, 1.68], ["N", 10.27, 9.97, 10.46], ["N", 6.4, 11.3, 5.47], ["N", 8.93, 1.68, 8.7], ["N", 2.6, 11.93, 0.06], ["Mo", 2.23, 0.81, 3.73], ["Mo", 10.84, 6.26, 8.7], ["Mo", 3.33, 10.07, 11.99], ["Mo", 2.03, 9.92, 4.05], ["Mo", 7.24, 9.59, 4.43], ["Mo", 0.44, 9.38, 6.83], ["Mo", 2.86, 8.72, 1.86], ["Mo", 5.13, 1.55, 8.65], ["Mo", 0.8, 10.77, 0.45], ["Mo", 1.24, 1.49, 7.98], ["Mo", 9.27, 8.27, 10.02], ["Mo", 8.73, 11.41, 11.11], ["Mo", 5.56, 8.57, 6.58], ["Mo", 8.83, 2.57, 5.31], ["Mo", 1.23, 6.75, 8.16], ["Mo", 1.33, 0.46, 10.78], ["Mo", 7.37, 5.5, 1.89], ["Mo", 4.51, 3.04, 11.33], ["Mo", 11.03, 6.95, 11.82], ["Mo", 8.94, 2.21, 10.62], ["Mo", 1.35, 11.98, 5.91], ["Mo", 3.39, 1.42, 1.06], ["Mo", 4.35, 8.64, 4.25], ["Mo", 3.05, 11.5, 2.07], ["Mo", 10.2, 8.77, 6.87], ["Mo", 1.34, 5.19, 5.31], ["Mo", 6.17, 3.0, 0.89], ["Mo", 10.59, 2.73, 2.44], ["Mo", 4.99, 8.27, 0.14], ["Mo", 3.01, 12.07, 8.63], ["Mo", 7.5, 3.02, 7.92], ["Mo", 0.53, 1.15, 1.64], ["Mo", 5.78, 6.89, 9.71], ["Mo", 1.7, 3.39, 12.09], ["Mo", 3.64, 4.04, 1.66], ["Mo", 12.26, 8.32, 1.87], ["Mo", 2.08, 7.7, 5.6], ["Mo", 6.29, 4.29, 4.21], ["Mo", 9.45, 7.57, 4.52], ["Mo", 3.59, 1.28, 6.25], ["Mo", 5.3, 3.22, 6.34], ["Mo", 6.62, 0.81, 6.24], ["Mo", 3.45, 3.7, 4.41], ["Mo", 4.43, 11.27, 4.81], ["Mo", 10.33, 4.45, 10.81], ["Mo", 7.95, 10.57, 6.74], ["Mo", 8.21, 6.22, 11.87], ["Mo", 7.93, 7.75, 7.13], ["Mo", 11.25, 1.98, 12.05], ["Mo", 0.05, 11.18, 3.28], ["Mo", 4.04, 0.11, 10.99], ["Mo", 11.9, 4.55, 0.91], ["Mo", 8.64, 1.2, 0.71], ["Mo", 7.04, 8.19, 2.39], ["Mo", 7.99, 10.89, 1.51], ["Mo", 9.82, 10.76, 8.55], ["Mo", 4.22, 6.07, 5.25], ["Mo", 7.74, 2.43, 2.78], ["Mo", 0.01, 11.55, 8.17], ["Mo", 10.88, 0.95, 9.27], ["Mo", 9.09, 3.9, 0.69], ["Mo", 9.17, 0.56, 7.06], ["Mo", 5.35, 11.34, 7.45], ["Mo", 4.55, 9.81, 9.47], ["Mo", 11.73, 6.58, 6.12], ["Mo", 0.29, 4.25, 7.69], ["Mo", 3.94, 7.05, 7.9], ["Mo", 6.26, 5.61, 6.92], ["Mo", 0.6, 5.74, 10.56], ["Mo", 2.63, 6.03, 0.24], ["Mo", 6.04, 10.81, 11.57], ["Mo", 4.92, 1.67, 3.63], ["Mo", 11.63, 5.91, 3.36], ["Mo", 1.0, 3.43, 2.98], ["Mo", 6.87, 6.82, 4.62], ["Mo", 11.33, 3.8, 5.12], ["Mo", 11.51, 1.57, 6.59], ["Mo", 6.93, 12.24, 3.65], ["Mo", 11.87, 1.16, 4.07], ["Mo", 2.99, 5.15, 10.0], ["Mo", 10.67, 12.11, 1.29], ["Mo", 11.86, 8.85, 9.63], ["Mo", 2.09, 6.16, 2.97], ["Mo", 7.41, 0.12, 8.99], ["Mo", 10.17, 3.49, 8.06], ["Mo", 1.64, 10.04, 9.68], ["Mo", 5.22, 5.54, 12.05], ["Mo", 11.49, 11.52, 10.83], ["Mo", 12.14, 8.5, 4.42], ["Mo", 1.1, 8.26, 11.87], ["Mo", 4.74, 6.41, 2.59], ["Mo", 6.58, 1.22, 11.1], ["Mo", 7.6, 8.86, 12.05], ["Mo", 9.56, 7.11, 1.72], ["Mo", 3.2, 4.09, 7.29], ["Mo", 1.3, 2.57, 5.6], ["Mo", 3.15, 7.64, 10.53], ["Mo", 9.95, 9.79, 3.13], ["Mo", 8.93, 5.18, 6.34], ["Mo", 9.1, 4.78, 3.51], ["Mo", 5.74, 0.41, 1.27], ["Mo", 5.35, 4.33, 9.13], ["Mo", 8.19, 5.58, 8.99], ["Mo", 5.37, 10.41, 2.12], ["Mo", 7.24, 3.98, 10.97], ["Mo", 2.87, 2.51, 9.47], ["Mo", 7.08, 9.66, 9.11], ["Mo", 9.41, 0.21, 3.41], ["Mo", 0.02, 2.92, 9.7], ["Mo", 2.99, 9.71, 6.99], ["Mo", 10.37, 9.45, 0.04], ["Mo", 10.8, 11.14, 5.61]]}, "run_times": ["melting and quenching, on the learned potential PET-MAD-XS, 3 runs (140 atoms): 617 to 1,424 s each on 4 vCPUs (AMD EPYC, Intel Xeon).", "relaxations with the learned potential PET-MAD, and not DFT, 3 runs (140 atoms): 20 to 39 s each on 4 vCPUs (AMD EPYC, Intel Xeon).", "PBEsol relaxation, in VASP, 4 runs (140 atoms): 190 to 3,264 s each on 32 vCPUs (AMD EPYC, Intel Xeon).", "r²SCAN single point with optical matrix elements, in VASP, 3 runs (140 atoms): 1,595 to 1,879 s each on 32 vCPUs (AMD EPYC).", "PBEsol single point with optical matrix elements, in VASP, 3 runs (140 atoms): 1,039 to 1,183 s each on 32 vCPUs (AMD EPYC).", "LDA single point with optical matrix elements, in VASP, 3 runs (140 atoms): 576 to 1,133 s each on 32 vCPUs (AMD EPYC, Intel Xeon)."]}